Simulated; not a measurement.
{"formula": "NaO2", "space_group": "Pnnm", "property": "a calculation that gave no result", "of": {"calculation": "magnetocrystalline anisotropy", "settings": {"functional": "r2SCAN", "self-consistent": false}}, "method": {"name": "magnetocrystalline anisotropy, for the crystal as relaxed in r²SCAN", "program": "dft"}, "notes": ["The remaining notes are on the crystal's structure and ground state.", "Where the moments lie on non-metals, the gap in r²SCAN can be far narrower than a hybrid functional's.", "r²SCAN can choose the wrong magnetic order, or give one to a crystal that really has none."], "structure": {"cell": {"a": 4.344, "b": 5.534, "c": 3.285}, "sites": [["Na", "2a", 0, 0, 0], ["O", "4g", 0.1119, 0.4177, 0]], "relaxed_in": "r²SCAN", "starting_structure": "a measured one from the Crystallography Open Database"}, "ground_state": {"method": "r²SCAN", "program": "dft", "energy_above_hull_meV_per_atom": 0, "magnetic_order": "antiferromagnetic"}, "notes_on_the_results": {"notes": ["The anisotropy is not settled, since second variation couldn't be solved, and self-consistent runs alone aren't made for an order of so low a symmetry. The finest k-mesh has 96 points, with a smearing of 0.05 eV."]}, "run_times": {"this_calculation": ["r²SCAN single point with force-theorem magnetic anisotropy, stopped by an error (12 atoms, 96 k-points, spin-polarised): 12 s on 16 vCPUs (AMD EPYC).", "r²SCAN single point (12 atoms, 96 k-points, spin-polarised): 9 s on 4 vCPUs (AMD EPYC).", "pymatgen, Ewald sums of magnetic dipoles: 1 s on 4 vCPUs (AMD EPYC).", "Together these used 3.9 vCPU-minutes."]}}